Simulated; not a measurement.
{"formula": "TiCuSi", "space_group": "Pnma", "property": "Bader charges", "method": {"name": "r²SCAN, with Bader's analysis of the density", "program": "our DFT code", "known_error": "In our tests on over 100 crystals, our DFT code's and VASP's mean charges of an element differed by 0.01 e in the median, and by about 0.3 e at most, in perchlorates, where our DFT code's match a calculation with all the electrons."}, "notes": ["A Bader charge is not an oxidation state: in a salt it's usually smaller, and in an alloy it also counts how the atoms share the space.", "Our own script averages the atoms' charges, and gives any maximum of the density on a bond between two like atoms of a non-metal or metalloid to those atoms.", "Electrons between the atoms, as in an electride, count as an atom's unless the density has a maximum there."], "values": {"mean_charges_e": {"Ti": 1.36, "Cu": -0.53, "Si": -0.83}, "mean_basin_volumes_Å3": {"Ti": 10.4, "Cu": 13.4, "Si": 16.9}}, "structure": {"cell": {"a": 6.17, "b": 3.732, "c": 7.082}, "sites": [["Ti", "4c", 0.0174, 0.25, 0.1842], ["Cu", "4c", 0.1559, 0.25, 0.5688], ["Si", "4c", 0.2689, 0.25, 0.885]], "relaxed_in": "r²SCAN", "starting_structure": "a calculated one from the Materials Project"}, "ground_state": {"method": "r²SCAN", "program": "our DFT code", "energy_above_hull_meV_per_atom": 0, "magnetic_order": "none"}, "run_times": {"this_property": ["Our DFT code, r²SCAN single point with Bader charges (12 atoms, 540 k-points): 27 s on 4 vCPUs (AMD EPYC)."]}}